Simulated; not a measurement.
{"formula": "Ca2Cu2Ga", "space_group": "C2/c", "property": "Bader charges", "method": {"name": "r²SCAN, with Bader's analysis of the density", "program": "our DFT code", "known_error": "In our tests on over 100 crystals, our DFT code's and VASP's mean charges of an element differed by 0.01 e in the median, and by about 0.3 e at most, in perchlorates, where our DFT code's match a calculation with all the electrons."}, "notes": ["A Bader charge is not an oxidation state: in a salt it's usually smaller, and in an alloy it also counts how the atoms share the space.", "Our own script averages the atoms' charges, and gives any maximum of the density on a bond between two like atoms of a non-metal or metalloid to those atoms.", "Electrons between the atoms, as in an electride, count as an atom's unless the density has a maximum there."], "caution": "The crystal's structure or ground state is in some doubt; see the notes after the results.", "values": {"mean_charges_e": {"Ca": 1.32, "Cu": -0.86, "Ga": -0.92}, "mean_basin_volumes_Å3": {"Ca": 14.8, "Cu": 22.6, "Ga": 27.4}}, "structure": {"cell": {"a": 9.431, "b": 5.608, "c": 7.922, "beta": 102.31}, "sites": [["Ca", "8f", 0.1517, 0.1303, 0.1526], ["Cu", "8f", 0.1285, 0.3684, 0.5], ["Ga", "4e", 0, 0.631, 0.25]], "relaxed_in": "r²SCAN", "starting_structure": "a calculated one from the Alexandria database"}, "ground_state": {"method": "r²SCAN", "program": "our DFT code", "energy_above_hull_meV_per_atom": 12, "magnetic_order": "none"}, "notes_on_the_results": {"notes": ["The remaining notes are on the crystal's structure and ground state.", "The crystal lies 12 meV per atom above another structure of this formula, one from the Materials Project in space group Immm."]}, "run_times": {"this_property": ["Our DFT code, r²SCAN single point with Bader charges (10 atoms, 405 k-points): 15 s on 16 vCPUs (AMD EPYC)."]}}